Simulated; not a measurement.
{"formula": "ZrO2", "space_group": "P2_1/c", "property": "point defect", "of": {"defect": "interstitial Cl"}, "method": {"name": "DD-RSH-CAM supercell at one k-point, with the atoms relaxed from where r²SCAN left them after a search in PBEsol, and corrected for its size, with r²SCAN's changes of energy in a larger supercell of 144 atoms", "program": "VASP 6.6.1, with our DFT code for the band gap and the permittivities, and pydefect 0.10.1 for the correction", "known_error": "This sort of defect wasn't checked systematically, but donors' levels deeper than 0.1 eV were 0.4 eV from measured ones on average, and anion vacancies' 0.2 eV; those tests had no larger supercell and no relaxation in the hybrid. This method failed a later check on impurities of many sorts, though it would have passed without the cases in Ge. It missed 6 of 24 measured levels, and we allowed at most a fifth. With each missed one put at a band edge, it was off by 19% of the gap on average, and a guess of mid-gap by 28%. That leaves out 82 more, which it hadn't settled or hadn't been run for. Of the 17 in hosts other than Ge it missed 3, and was off by 14%, against that guess's 25%."}, "notes": ["Charges from +3 to −1 were calculated, in a supercell of 72 atoms whose images lie 9.6 Å apart. There, at one mean-value k-point, away from Γ, VASP relaxed 29 defect structures with PBEsol, and then, with r²SCAN, the best at each charge that the defect held. A relaxation stops, often at its first step in the second functional, once it is predicted to gain under 4 meV more in the first or 8 meV in the second, and that gain is counted. One that runs out of steps may have up to 50 meV left. The size correction (after Kumagai and Oba) uses a static permittivity of 17 to 23 by axis.", "The search stops at a charge of +3, though the defect has more electrons to lose. So a level may be missing where the Fermi level is low.", "Each charge's spin was chosen at a k-point that splits degenerate levels, and in PBEsol unless another came close there, so a higher one may be the true one. Only its likeliest places were calculated, so a lower one may have been missed. Only the nearest neighbours are listed, so longer bonds may be left out.", "The remaining notes are on the crystal's structure and ground state.", "The gap in r²SCAN is typically 20 to 30% too narrow, by our tests."], "caution": "Some of these results are doubtful; see the notes after them.", "structure": {"cell": {"a": 5.154, "b": 5.225, "c": 5.332, "beta": 99.41}, "sites": [["Zr", "4e", 0.2239, 0.0422, 0.2903], ["O", "4e", 0.0503, 0.7427, 0.5222], ["O", "4e", 0.4313, 0.1674, 0.6551]], "relaxed_in": "r²SCAN", "starting_structure": "a measured one from the Crystallography Open Database"}, "values": {"host_band_gap_eV": 6.27, "stable_charges": [3, 1, 0, -1], "further_charges_may_be_stable": true, "transition_levels": [{"charges": "+3/+1", "above_valence_band_eV": 1.97, "below_conduction_band_eV": 4.3}, {"charges": "+1/0", "above_valence_band_eV": 2.54, "below_conduction_band_eV": 3.74}, {"charges": "0/-1", "above_valence_band_eV": 2.74, "below_conduction_band_eV": 3.53}], "capture_of_a_carrier": {"charge_before": 0, "captures": "electron", "zero_phonon_line_eV": 3.53, "relaxation_energy_eV": 1.58, "mean_phonon_energy_meV": 49, "huang_rhys_factor": 32.0, "classical_barrier_to_nonradiative_capture_eV": 0.6, "emission_peak_if_radiative_eV": 1.95, "emission_width_at_300_K_eV": 0.76}}, "ground_state": {"method": "r²SCAN", "program": "our DFT code", "energy_above_hull_meV_per_atom": 0, "magnetic_order": "none"}, "notes_on_the_results": {"notes": ["VASP then relaxed the perfect cell and five of the defect's structures in DD-RSH-CAM, on the same lattice. The perfect cell's atoms moved by up to 0.05 Å, which gained 0.12 eV, and the defect's structures were given the same moves beforehand. The valence-band top is the perfect cell's highest level, moved by r²SCAN's step from its k-point to the true top. The gap of 6.27 eV is DD-RSH-CAM's by our DFT code on r²SCAN's structure, plus the 0.11 eV by which relaxing widened it at the cell's k-point. DD-RSH-CAM's share of exact exchange falls from 100% at short range to 21% at long range, which is the inverse of the crystal's electronic permittivity, and is half way between at 0.3 Å. Where a band edge is made of d levels whose shell isn't full, DD-RSH-CAM's gap can be far too wide: by 1 to 3 eV in the monoxides from MnO to NiO (Liu et al., 2020, J. Phys.: Condens. Matter 32, 015502). In our tests it is 0.7 eV too wide in TiO₂, whose shell is empty, and in LiCoO₂, whose cobalt has no moment, it is 6.5 eV where HSE06 gives 4.2.", "With r²SCAN, VASP also relaxed the states that are stable or nearly so in a larger supercell, of 144 atoms whose images lie 12.5 Å apart, and corrected them likewise. That changed their energies by +0.02 eV at +3, +0.07 eV at +2, +0.17 eV at +1, +0.04 eV at 0 and +0.09 eV at −1. DD-RSH-CAM wasn't run in that cell, and its energies at those charges are given the same changes. A still larger cell might move a level by up to as much again, either way.", "As the Fermi level rises through the gap, the defect's charge goes from +3 to +1, then 0, then −1. (+3/+1) lies 1.97 eV above the valence-band top and 4.30 eV below the conduction-band bottom. It takes more than one electron at once, but there the charge +2 lies 0.07 eV higher, so near that a negative U isn't shown. (+1/0) lies 2.54 eV above the valence-band top and 3.74 eV below the conduction-band bottom. (0/−1) lies 2.74 eV above the valence-band top and 3.53 eV below the conduction-band bottom.", "Counting from the valence-band top, the study from r²SCAN's energies, in HSE06's gap of 5.2 eV, has (+3/+1) at 1.35 eV; (+1/0) at 1.80 eV; (0/−1) at 1.89 eV. That puts (+3/+1) 3.85 eV, (+1/0) 3.41 eV and (0/−1) 3.32 eV below HSE06's conduction-band bottom.", "At a charge of −1, it has 8 O at 2.46 to 2.97 Å and 4 Zr at 2.50 to 2.96 Å, and one O atom has moved 0.9 Å away from it. At a charge of 0, with one unpaired electron and 70% of the atoms' spin on one O, it has 4 O at 2.17 to 2.59 Å and 3 Zr at 2.51 to 2.60 Å, and one O atom has moved 0.8 Å away from it. At a charge of +1, it has 2 O at 1.82 Å. At a charge of +3, it has 4 O at 1.78 to 1.89 Å.", "The defect's own relaxation in DD-RSH-CAM gained 0.15 eV at +3, 0.21 eV at +2, 0.06 eV at +1, 0.04 eV at 0 and 0.05 eV at −1.", "At a charge of 0 the defect can capture an electron from the conduction-band bottom, which frees 3.53 eV. The atoms then move, by 3.5 amu^½ Å in mass-weighted distance, and give 1.58 eV to phonons, so the emission peaks at 1.95 eV. Of that relaxation, 0.35 eV is the correction for the cell's size, mostly for the ions' polarisation beyond it. The motion and its forces are only those within the cell. By the forces that set off that motion, the phonons' mean energy is 49 meV, and so the Huang–Rhys factor is 32. That makes the band 0.66 eV wide at half its height in the cold, and 0.76 eV at 300 K. The two states' parabolas cross 0.60 eV up, which is the classical barrier to capture without light. Any error in DD-RSH-CAM's gap passes into these energies. Stiff modes rule the phonons' mean energy, so the Huang–Rhys factor is a lower bound. This hybrid's light wasn't checked against measurement.", "The charge 0 is stable by only 0.10 eV, which is within this method's error, so it may not be stable at all.", "The functionals r²SCAN, HSE06 and DD-RSH-CAM agree that this defect can turn positive (a donor level) or negative (an acceptor level), but not on its charges: in r²SCAN and DD-RSH-CAM it is stable at a charge of +3, +1, 0 and −1; in HSE06 at +3, +1 and −1. A level counts here however deep it is, and needn't dope the crystal. Further charges may be stable in each. Of the levels that can be compared, (0/−1) differs most: r²SCAN and DD-RSH-CAM put it 36% and 44% of the way up their gaps, and differ by 8% of the gap. These results aren't independent: each hybrid starts from r²SCAN's structures and spins and tries no other charge, and r²SCAN takes HSE06's band edges.", "Across a series of dopants between the atoms in this crystal, r²SCAN, HSE06 and DD-RSH-CAM mostly agree on the trend of the levels that all three give as values. Among 5 dopants, 18 pairs of those levels have the same charges and lie at least 5% of the gap apart in some functional, and all three put 17 of these pairs in the same order. That leaves out any level that one of them doesn't settle, on which they may agree less. On whether a dopant can turn positive, negative, both or neither anywhere in the gap, they agree for 6 of the 6 whose stable charges all three give."]}, "run_times": {"this_property": ["Our DFT code, r²SCAN DFPT permittivity and Born charges with their ground state (12 atoms, 72 k-points, further k-points of its own for the field's response): 9 s on 16 vCPUs (Intel Xeon).", "Our DFT code, RPA@r²SCAN dielectric matrix at one q-point with its ground state (12 atoms, 4 k-points, 1,272 empty bands, 150 eV screening cutoff): 15 s on 16 vCPUs (AMD EPYC).", "Our DFT code, DD-RSH-CAM single point (12 atoms, 40 k-points): 30 s on 16 vCPUs (Intel Xeon).", "Our DFT code, DD-RSH-CAM's screened stand-in single point with band energies (12 atoms, 40 k-points, bands at 5 k-points): 45 s on 16 vCPUs (AMD EPYC).", "Our DFT code, r²SCAN single point (12 atoms, 72 k-points): 8 s on 4 vCPUs (AMD EPYC).", "Our DFT code, HSE06 single point with band energies (12 atoms, 40 k-points, bands at 5 k-points): 29 s on 16 vCPUs (AMD EPYC).", "Our DFT code, r²SCAN single point with band energies (12 atoms, 126 k-points, bands at 4 k-points): 7 s on 4 vCPUs (AMD EPYC).", "Our DFT code, r²SCAN DFPT Γ-point phonons, permittivity and Born charges with their ground state (12 atoms, 72 k-points, further k-points of its own for the field's response): 28 s on 16 vCPUs (Intel Xeon).", "pydefect, finite-size charge corrections, 41 runs: 2 to 3 s each on 4 vCPUs, summing to 85 s.", "Its runs, timed or not, include those on the perfect crystal, and the semilocal search for the defect's structures."]}}